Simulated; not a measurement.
{"formula": "CuCl", "space_group": "F-43m", "property": "the optical frequencies, with the atoms that move in each", "method": {"name": "lattice dynamics at Γ, starting from the crystal as relaxed in revPBE", "program": "our DFT code", "run_in": "revPBE", "as_run": ["Our DFT code calculated the vibrations at Γ by perturbation theory in revPBE, for the relaxed crystal."], "in_general": "The harmonic frequencies at the zone centre of the primitive cell are calculated in the ground state's own method and magnetic order, for a metal or an insulator. They leave out the longitudinal shift, anharmonicity and the rest of the zone, so they can't show that a crystal is stable. Against 15 or more crystals' measurements, r²SCAN's and HSE06's highest frequency was typically 2 or 3% off, more if soft. Our DFT code gives the force constants, or VASP the forces on displaced atoms, from which our own scripts take them. The scripts impose the crystal's symmetry and the acoustic sum rule, and find the modes."}, "notes": ["Our DFT code calculated the vibrations at Γ by perturbation theory in revPBE, for the relaxed crystal."], "values": {"lowest_optical_vibration_at_Γ_in_cm⁻¹": 108, "highest_vibration_at_Γ_without_the_longitudinal_shift_in_cm⁻¹": 108}, "structure": {"cell": {"a": 5.508}, "sites": [["Cu", "4a", 0, 0, 0], ["Cl", "4c", 0.25, 0.25, 0.25]], "relaxed_in": "revPBE", "starting_structure": "a measured one from the Crystallography Open Database"}, "notes_on_the_results": {"notes": ["Optical vibrations at Γ in cm⁻¹: 108 (×3). Its kinetic energy is 64% Cl and 36% Cu. In a polar crystal these are the transverse frequencies.", "Each element's frequency in cm⁻¹, if one of its atoms moved in every primitive cell, all in step, with the other atoms held, as a root mean square over sites and directions: Cu 64 and Cl 86. That leaves out the forces between an atom and its own copies, the nearest 3.9 Å away, so an atom that moved alone could be far faster. The root mean square of all the frequencies at Γ, with the three acoustic ones as zero, is 76 cm⁻¹."]}, "run_times": {"this_calculation": ["Our DFT code, revPBE DFPT Γ-point phonons with their ground state (2 atoms, 1,024 k-points): 12 s on 4 vCPUs (Intel Xeon)."]}}